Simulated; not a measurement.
{"formula": "TiNiSi", "space_group": "Pnma", "property": "optical response and colour of a metal", "method": {"name": "r²SCAN", "program": "dft", "known_error": "In our tests on 21 metals, its reflectance near 633 nm missed the measured one by 4 percentage points in the median, but by 19 to 28 in copper, TiN and AuAl₂, and in an earlier test by 38 in VN."}, "notes": ["The spectrum is that of independent particles, without local fields or spin–orbit coupling. The free electrons' damping isn't calculated, but taken as 0.1 eV. The transitions between bands are smeared by 0.1 eV, and their lifetimes, which would smooth peaks and dips, are left out.", "A reflectance is a flat surface's at normal incidence, and the colour is that of its mirror reflection in daylight. They and ε are means over polarisations. The film is free-standing and has that mean ε, and the sunlight is AM1.5G. The sphere is far smaller than the wavelength, and a value for a range is a mean over photon energy."], "caution": "Some of these results are doubtful; see the notes after them.", "values": {"unscreened_plasma_energy_of_free_electrons_eV": null, "polarisation_of_plasmon_and_onset": "none, as they are those of the mean ε", "lowest_plasmon_eV": null, "interband_onset_eV": null, "reflectance_percent": {"450 nm": 51, "550 nm": 52, "633 nm": 55, "650 nm": 54}, "permittivity_at_633_nm": {"ε1": 2.3, "ε2": 24}, "interband_ε2": {"0.5 eV": 37, "0.75 eV": 49, "1 eV": 44, "1.25 eV": 36, "1.5 eV": 32, "2 eV": 24, "3 eV": 13, "5 eV": 11}, "colour_CIELAB": {"L*": 78, "a*": -1, "b*": 2, "C*": 2}, "sunlight_absorbed_by_an_opaque_piece_percent": 44, "daylight_through_a_10_nm_film_percent": 21, "width_of_hyperbolic_range_eV": 0.0, "absorption_of_a_small_sphere_in_water_um2_per_um3": {"400 to 700 nm": 14, "700 to 1350 nm": 4.1}, "mean_interband_ε2_from_800_to_2500_nm": 41}, "structure": {"cell": {"a": 6.128, "b": 3.642, "c": 6.966}, "sites": [["Ti", "4c", 0.0218, 0.25, 0.1814], ["Ni", "4c", 0.14, 0.25, 0.5604], ["Si", "4c", 0.2667, 0.25, 0.8787]], "relaxed_in": "r²SCAN", "starting_structure": "a measured one from the Crystallography Open Database"}, "ground_state": {"method": "r²SCAN", "program": "dft", "energy_above_hull_meV_per_atom": 0, "magnetic_order": "none"}, "notes_on_the_results": {"notes": ["In this method it is a semimetal, whose few free carriers depend on how the Fermi level is smeared. Their plasma energy comes out about 1.1 eV (0.9 along a, 1.3 along b and 1.0 along c), which is too rough to count as a value, and the plasmon gets none either.", "Up to 8 eV, the mean ε₂ of the transitions between bands has local peaks of 49 at 0.8 eV and 11 at 5.0 eV. It is already over 1 at 0.3 eV, the lowest energy that is looked at, so no onset is given.", "At 633 nm, by axis, ε is 5.4 + 18i along a, 2.6 + 24i along b and −1.1 + 32i along c. Depending on the polarisation, it reflects 48% along a, 55% along b and 62% along c, a contrast of 14 points.", "Between 0.5 and 5 eV, a small sphere of it in water absorbs with its most prominent peak at 3.64 eV, where its cross-section for each volume is 34 μm² per μm³ and ε is −1.5 + 10i for the polarisation that absorbs most. By 5 eV that cross-section has risen further, to 42. The sphere's plasmon needs ε₁ near −3.5 and a small ε₂.", "From 1.93 eV to 3.71 eV, ε₁ is negative for one polarisation and positive for another, and that is the widest of several such stretches. But to count as hyperbolic it has to be larger in size than ε₂ in both, and no such range is 0.05 eV wide. Within that stretch it comes nearest at 2.92 eV, where ε is 4.5 + 14i along a, 0.87 + 13i along b and −3.4 + 11i along c.", "The remaining notes are on the crystal's structure and ground state.", "Learned potentials relaxed some other structures of this formula and put them higher, and DFT didn't calculate them, so one may still be lower."]}, "run_times": {"this_property": ["r²SCAN single point with independent-particle optics (12 atoms, 400 k-points, 90 empty bands): 32 min on 4 vCPUs (AMD EPYC)."]}}